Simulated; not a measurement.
{"material": "amorphous Ga₀.₉In₀.₁O₁.₅ on Si", "family": "amorphous insulators on silicon, germanium and other cubic channels", "design": {"channel": "Si", "host": "Ga", "guest": "In", "share": 0.1, "nitrogen": 0}, "what": "one periodic stack of amorphous Ga₀.₉In₀.₁O₁.₅ and Si(001), with two interfaces", "formula": "Ga49In5O97Si88", "method": "A stack is periodic, with two abrupt interfaces on Si(001), and has no native oxide, interlayer, hydrogen or fixed charge. The insulator has just enough extra anions to take the electrons of the faces' cut bonds. The insulator was melted and quenched between the faces by the learned potential PET-MAD, with every mass set to 25 u, under restraints that keep the channel whole, its back bonds free of anions, the anions apart and the film unpolarised. Then r²SCAN relaxed it for up to about eight steps at one k-point, with the channel's inner planes held, and lined up the two sides by the potentials at their atoms. The insulator's edges are medians over 6 cells of the glass alone, which PET-MAD quenched and r²SCAN relaxed. They are from PBE0 with 1/ε∞ of exact exchange, in one snapshot of PET-MAD's zero-point and 300 K vibrations. The channel's edges are HSE06's at r²SCAN's lattice, with the valence edge raised as spin–orbit coupling raises r²SCAN's. The code is our DFT code, but for the channel's lattice and spin–orbit shift and the glass's ε∞, which are VASP's.", "check_against_measurements": {"summary": "This method failed its check, against internal photoemission from one group on 12 channels and photoemission from seven groups on silicon. Between channels, a change in the insulator's conduction edge over the channel's valence edge was 0.68 eV off (root mean square), where 0.5 was allowed and predicting no change gives 0.70. A change of insulator was 0.69 eV off for electrons, against 0.64, and 0.87 for holes, against 0.92. Without silica, both were about twice as far off as predicting no change. Against internal photoemission, the conduction edges of insulators other than silica lay 0.5 eV too low on silicon, on average, and 0.5 eV too high on germanium. Barriers for holes were 0.7 eV too high on average, and Al₂O₃'s and HfO₂'s on silicon 0.9 to 2.3 eV too high. Nine of the alloy channels weren't compared, SiGe among them. The channel's gap, which the barrier for electrons subtracts, is unchecked, as are the density, the permittivity and the bonds.", "properties": {}}, "caveats": ["The potential feels no long-range field, and it sets where the ions near the interface end up, and so the interface's dipole. Melting eight pairs again in r²SCAN moved their mean barriers by up to 0.7 eV, and the standard errors leave that out.", "A stack has a gap if r²SCAN gives it over 0.3 eV at its one k-point. The others are averaged in, and the mean is unsound if they are the majority.", "By our own rule, a cell is partly crystallised if its cations' strongest Bragg peak is over half a perfect crystal's. Glassy ones have 0.15 to 0.4 of it, and some lie between.", "The hybrid's gaps of these glasses can miss those of real films by about 2 eV either way. Silica's is 9.9 eV against a measured 8.9 (Afanas'ev and Stesmans, 2000)."], "this_stack": {"electron_barrier_ev": null, "hole_barrier_ev": null, "r2scan_gap_at_one_k_point_ev": 0.174}, "mean_of_all_stacks": {"electron_barrier_ev": null, "hole_barrier_ev": null, "percent_with_a_gap": 10.0}, "partly_crystallised": false, "strongest_bragg_peak_of_the_cations": 0.215, "mean_atom_of_the_channel_faces": {"bonds_to_insulator_anions": 2.0, "bonds_to_insulator_cations": 0.0, "bonds_along_the_face": 0.0, "share_with_under_four_bonds": 0.0}, "largest_force_left_ev_angstrom": 0.229, "quench_ps": 15.0, "structure_from_learned_potential": {"lattice_angstrom": [[10.88, 0.0, 0.0], [0.0, 10.88, 0.0], [0.0, 0.0, 33.104]], "sites_fractional": [["Si", 0.9872, 0.9794, 0.4146], ["Si", 0.267, 0.283, 0.4115], ["Si", 0.0317, 0.5358, 0.4108], ["Si", 0.2461, 0.7376, 0.4155], ["Si", 0.5391, 0.027, 0.4113], ["Si", 0.736, 0.2409, 0.4086], ["Si", 0.4893, 0.4725, 0.4112], ["Si", 0.7675, 0.7828, 0.4169], ["Si", 0.1291, 0.3872, 0.3686], ["Si", 0.3756, 0.1258, 0.3742], ["Si", 0.1305, 0.8739, 0.3727], ["Si", 0.3844, 0.6275, 0.3727], ["Si", 0.6238, 0.3725, 0.3666], ["Si", 0.8825, 0.1257, 0.3717], ["Si", 0.636, 0.8823, 0.3693], ["Si", 0.8734, 0.6342, 0.3741], ["Si", 0.0033, 0.2532, 0.3299], ["Si", 0.2513, 0.0018, 0.331], ["Si", 0.0013, 0.7518, 0.3303], ["Si", 0.2581, 0.508, 0.3286], ["Si", 0.496, 0.2469, 0.3284], ["Si", 0.7579, 0.0055, 0.3281], ["Si", 0.5049, 0.7539, 0.3304], ["Si", 0.7535, 0.5045, 0.3302], ["Si", 0.125, 0.125, 0.2876], ["Si", 0.375, 0.375, 0.2876], ["Si", 0.125, 0.625, 0.2876], ["Si", 0.375, 0.875, 0.2876], ["Si", 0.625, 0.125, 0.2876], ["Si", 0.875, 0.375, 0.2876], ["Si", 0.625, 0.625, 0.2876], ["Si", 0.875, 0.875, 0.2876], ["Si", 0.0, 0.0, 0.2465], ["Si", 0.25, 0.25, 0.2465], ["Si", 0.0, 0.5, 0.2465], ["Si", 0.25, 0.75, 0.2465], ["Si", 0.5, 0.0, 0.2465], ["Si", 0.75, 0.25, 0.2465], ["Si", 0.5, 0.5, 0.2465], ["Si", 0.75, 0.75, 0.2465], ["Si", 0.125, 0.375, 0.2054], ["Si", 0.375, 0.125, 0.2054], ["Si", 0.125, 0.875, 0.2054], ["Si", 0.375, 0.625, 0.2054], ["Si", 0.625, 0.375, 0.2054], ["Si", 0.875, 0.125, 0.2054], ["Si", 0.625, 0.875, 0.2054], ["Si", 0.875, 0.625, 0.2054], ["Si", 0.0, 0.25, 0.1643], ["Si", 0.25, 0.0, 0.1643], ["Si", 0.0, 0.75, 0.1643], ["Si", 0.25, 0.5, 0.1643], ["Si", 0.5, 0.25, 0.1643], ["Si", 0.75, 0.0, 0.1643], ["Si", 0.5, 0.75, 0.1643], ["Si", 0.75, 0.5, 0.1643], ["Si", 0.125, 0.125, 0.1232], ["Si", 0.375, 0.375, 0.1232], ["Si", 0.125, 0.625, 0.1232], ["Si", 0.375, 0.875, 0.1232], ["Si", 0.625, 0.125, 0.1232], ["Si", 0.875, 0.375, 0.1232], ["Si", 0.625, 0.625, 0.1232], ["Si", 0.875, 0.875, 0.1232], ["Si", 0.0056, 0.9952, 0.0815], ["Si", 0.255, 0.2443, 0.0801], ["Si", 0.0068, 0.4934, 0.0828], ["Si", 0.2533, 0.7474, 0.0805], ["Si", 0.4994, 0.9975, 0.0821], ["Si", 0.7491, 0.2525, 0.0825], ["Si", 0.5033, 0.4972, 0.0796], ["Si", 0.7526, 0.7461, 0.0819], ["Si", 0.1312, 0.3702, 0.0396], ["Si", 0.3758, 0.1144, 0.0373], ["Si", 0.1294, 0.8726, 0.0376], ["Si", 0.3804, 0.6226, 0.0378], ["Si", 0.6303, 0.3733, 0.0369], ["Si", 0.8773, 0.1242, 0.0449], ["Si", 0.6263, 0.8715, 0.0423], ["Si", 0.8802, 0.6168, 0.0428], ["Si", 0.9836, 0.2579, 0.0019], ["Si", 0.2739, 0.9657, 0.9917], ["Si", 0.0211, 0.7198, 0.0012], ["Si", 0.2337, 0.5159, 0.9973], ["Si", 0.5314, 0.2136, 0.9994], ["Si", 0.7421, 0.0122, 0.0043], ["Si", 0.4925, 0.7668, 0.9974], ["Si", 0.7877, 0.4761, 0.9975], ["In", 0.1994, 0.9212, 0.8904], ["Ga", 0.6147, 0.7662, 0.9082], ["O", 0.1306, 0.7226, 0.805], ["O", 0.6649, 0.2651, 0.6157], ["O", 0.3938, 0.6938, 0.8025], ["O", 0.5031, 0.0971, 0.561], ["O", 0.7848, 0.7728, 0.9024], ["Ga", 0.2724, 0.381, 0.607], ["O", 0.8086, 0.0545, 0.6524], ["O", 0.3149, 0.8758, 0.8444], ["Ga", 0.5274, 0.039, 0.8539], ["Ga", 0.6233, 0.3398, 0.7424], ["Ga", 0.9946, 0.4188, 0.8666], ["O", 0.8767, 0.4402, 0.5898], ["Ga", 0.8957, 0.892, 0.9245], ["O", 0.4414, 0.1433, 0.653], ["Ga", 0.0891, 0.8023, 0.5808], ["Ga", 0.165, 0.1049, 0.4848], ["Ga", 0.9929, 0.4375, 0.6314], ["O", 0.9437, 0.8878, 0.8113], ["O", 0.9923, 0.4709, 0.4531], ["O", 0.7725, 0.5444, 0.9544], ["O", 0.7673, 0.9595, 0.5594], ["Ga", 0.8709, 0.6363, 0.9237], ["Ga", 0.8204, 0.3816, 0.493], ["O", 0.3891, 0.1172, 0.8329], ["O", 0.3087, 0.0334, 0.5026], ["In", 0.4658, 0.7701, 0.7072], ["O", 0.3026, 0.7905, 0.4573], ["O", 0.6037, 0.2089, 0.7782], ["O", 0.6117, 0.1765, 0.8738], ["O", 0.0282, 0.8346, 0.8846], ["O", 0.5808, 0.9332, 0.6191], ["Ga", 0.1245, 0.3701, 0.7712], ["O", 0.0112, 0.656, 0.5656], ["O", 0.5855, 0.9338, 0.8131], ["Ga", 0.7415, 0.6974, 0.6439], ["O", 0.5899, 0.4262, 0.8998], ["In", 0.6204, 0.6178, 0.4952], ["O", 0.7287, 0.6676, 0.5913], ["Ga", 0.9908, 0.7296, 0.8403], ["Ga", 0.6026, 0.9551, 0.5639], ["O", 0.915, 0.6331, 0.7977], ["In", 0.7049, 0.0326, 0.7749], ["O", 0.8095, 0.9459, 0.9679], ["O", 0.1905, 0.2556, 0.456], ["Ga", 0.9936, 0.7057, 0.6713], ["O", 0.4787, 0.5986, 0.5337], ["O", 0.2059, 0.3242, 0.723], ["O", 0.2828, 0.4679, 0.9546], ["Ga", 0.9948, 0.8908, 0.7565], ["O", 0.227, 0.7508, 0.55], ["O", 0.7975, 0.5476, 0.5115], ["Ga", 0.4196, 0.915, 0.6264], ["Ga", 0.3182, 0.4586, 0.713], ["O", 0.4826, 0.8575, 0.5347], ["Ga", 0.8715, 0.4598, 0.7058], ["Ga", 0.2652, 0.8233, 0.7931], ["O", 0.8852, 0.3644, 0.9883], ["Ga", 0.3988, 0.8977, 0.486], ["O", 0.6347, 0.1379, 0.4228], ["O", 0.8018, 0.3133, 0.4441], ["O", 0.4575, 0.4378, 0.8187], ["O", 0.4604, 0.386, 0.7365], ["Ga", 0.847, 0.5897, 0.5627], ["Ga", 0.0354, 0.2483, 0.5617], ["O", 0.9921, 0.387, 0.8112], ["O", 0.0507, 0.0282, 0.4561], ["O", 0.1568, 0.1556, 0.5392], ["O", 0.2231, 0.5211, 0.768], ["O", 0.0872, 0.5652, 0.6545], ["O", 0.2626, 0.546, 0.5957], ["O", 0.8972, 0.3348, 0.6685], ["O", 0.9751, 0.3191, 0.5149], ["O", 0.5692, 0.5068, 0.4492], ["Ga", 0.1011, 0.3852, 0.4833], ["O", 0.1388, 0.6344, 0.4253], ["Ga", 0.5095, 0.2855, 0.9058], ["O", 0.8677, 0.8185, 0.6551], ["O", 0.1556, 0.9484, 0.7609], ["O", 0.2281, 0.2807, 0.8051], ["O", 0.56, 0.7204, 0.9571], ["O", 0.2194, 0.9906, 0.9468], ["Ga", 0.0656, 0.6222, 0.7638], ["O", 0.8803, 0.8799, 0.427], ["O", 0.577, 0.6682, 0.8615], ["O", 0.3637, 0.2652, 0.5814], ["Ga", 0.946, 0.0246, 0.8437], ["O", 0.7561, 0.4434, 0.7463], ["O", 0.7077, 0.3126, 0.5267], ["O", 0.3839, 0.8652, 0.9855], ["O", 0.9027, 0.0438, 0.8974], ["O", 0.3242, 0.3686, 0.6601], ["O", 0.2896, 0.9932, 0.5981], ["O", 0.0311, 0.1848, 0.9626], ["O", 0.3786, 0.1321, 0.7287], ["Ga", 0.7743, 0.3033, 0.5744], ["O", 0.3933, 0.7446, 0.6158], ["O", 0.8821, 0.2951, 0.8847], ["Ga", 0.4083, 0.7201, 0.5605], ["Ga", 0.2869, 0.2167, 0.6849], ["Ga", 0.8511, 0.4759, 0.7943], ["Ga", 0.1706, 0.5885, 0.5482], ["Ga", 0.5301, 0.1157, 0.6993], ["O", 0.3761, 0.8693, 0.7525], ["O", 0.1125, 0.0921, 0.8655], ["Ga", 0.7583, 0.9195, 0.688], ["O", 0.8534, 0.5867, 0.6703], ["O", 0.9612, 0.7509, 0.9563], ["O", 0.6993, 0.7445, 0.4574], ["O", 0.3395, 0.6183, 0.6909], ["O", 0.0304, 0.9581, 0.5958], ["Ga", 0.3228, 0.5451, 0.8169], ["O", 0.9558, 0.5813, 0.8787], ["Ga", 0.2464, 0.1979, 0.8536], ["O", 0.6404, 0.1137, 0.9895], ["O", 0.0305, 0.7452, 0.7253], ["O", 0.3751, 0.3794, 0.4242], ["O", 0.1805, 0.0765, 0.6793], ["Ga", 0.0001, 0.1896, 0.9093], ["Ga", 0.7729, 0.219, 0.6582], ["Ga", 0.3253, 0.107, 0.5549], ["O", 0.5109, 0.9578, 0.4525], ["O", 0.7283, 0.4139, 0.8282], ["O", 0.5211, 0.8958, 0.8867], ["O", 0.1257, 0.6183, 0.9888], ["O", 0.3518, 0.8999, 0.677], ["O", 0.8489, 0.9538, 0.7364], ["O", 0.2006, 0.4596, 0.5183], ["Ga", 0.4844, 0.798, 0.8367], ["O", 0.0017, 0.4757, 0.7405], ["O", 0.3459, 0.2894, 0.8882], ["Ga", 0.162, 0.975, 0.6353], ["O", 0.1064, 0.3348, 0.6049], ["Ga", 0.7524, 0.2513, 0.8509], ["O", 0.1377, 0.7914, 0.6384], ["Ga", 0.8633, 0.0159, 0.599], ["Ga", 0.2597, 0.6533, 0.6411], ["Ga", 0.5839, 0.4967, 0.8514], ["O", 0.8238, 0.1233, 0.8187], ["Ga", 0.2539, 0.4258, 0.9032], ["O", 0.4735, 0.25, 0.9571], ["Ga", 0.2799, 0.983, 0.7226], ["In", 0.414, 0.2579, 0.7872], ["O", 0.6462, 0.763, 0.6852], ["O", 0.2306, 0.535, 0.8625], ["Ga", 0.5089, 0.2023, 0.605], ["O", 0.6573, 0.2362, 0.6988], ["O", 0.6183, 0.9849, 0.717], ["O", 0.1114, 0.3276, 0.8932], ["O", 0.8977, 0.1858, 0.5879]]}, "structure_after_r2scan": {"lattice_angstrom": [[10.88, 0.0, 0.0], [0.0, 10.88, 0.0], [0.0, 0.0, 33.104]], "sites_fractional": [["Si", 0.9801, 0.9775, 0.4145], ["Si", 0.2614, 0.2825, 0.4124], ["Si", 0.0282, 0.5318, 0.4111], ["Si", 0.239, 0.737, 0.4136], ["Si", 0.5339, 0.0286, 0.4112], ["Si", 0.732, 0.2414, 0.4085], ["Si", 0.4829, 0.4737, 0.4127], ["Si", 0.7607, 0.7795, 0.4184], ["Si", 0.1251, 0.3845, 0.3685], ["Si", 0.3712, 0.127, 0.3741], ["Si", 0.1247, 0.8751, 0.3713], ["Si", 0.3806, 0.6267, 0.3718], ["Si", 0.6197, 0.3756, 0.367], ["Si", 0.879, 0.1253, 0.3712], ["Si", 0.6309, 0.8801, 0.37], ["Si", 0.8688, 0.6317, 0.3748], ["Si", 0.0015, 0.2512, 0.3298], ["Si", 0.2499, 0.0013, 0.3308], ["Si", 0.9974, 0.7492, 0.3308], ["Si", 0.2554, 0.5052, 0.329], ["Si", 0.4948, 0.2471, 0.3292], ["Si", 0.7547, 0.0026, 0.3291], ["Si", 0.5033, 0.7525, 0.3303], ["Si", 0.7516, 0.5037, 0.3304], ["Si", 0.125, 0.125, 0.2876], ["Si", 0.375, 0.375, 0.2876], ["Si", 0.125, 0.625, 0.2876], ["Si", 0.375, 0.875, 0.2876], ["Si", 0.625, 0.125, 0.2876], ["Si", 0.875, 0.375, 0.2876], ["Si", 0.625, 0.625, 0.2876], ["Si", 0.875, 0.875, 0.2876], ["Si", 0.0, 0.0, 0.2465], ["Si", 0.25, 0.25, 0.2465], ["Si", 0.0, 0.5, 0.2465], ["Si", 0.25, 0.75, 0.2465], ["Si", 0.5, 0.0, 0.2465], ["Si", 0.75, 0.25, 0.2465], ["Si", 0.5, 0.5, 0.2465], ["Si", 0.75, 0.75, 0.2465], ["Si", 0.125, 0.375, 0.2054], ["Si", 0.375, 0.125, 0.2054], ["Si", 0.125, 0.875, 0.2054], ["Si", 0.375, 0.625, 0.2054], ["Si", 0.625, 0.375, 0.2054], ["Si", 0.875, 0.125, 0.2054], ["Si", 0.625, 0.875, 0.2054], ["Si", 0.875, 0.625, 0.2054], ["Si", 0.0, 0.25, 0.1643], ["Si", 0.25, 0.0, 0.1643], ["Si", 0.0, 0.75, 0.1643], ["Si", 0.25, 0.5, 0.1643], ["Si", 0.5, 0.25, 0.1643], ["Si", 0.75, 0.0, 0.1643], ["Si", 0.5, 0.75, 0.1643], ["Si", 0.75, 0.5, 0.1643], ["Si", 0.125, 0.125, 0.1232], ["Si", 0.375, 0.375, 0.1232], ["Si", 0.125, 0.625, 0.1232], ["Si", 0.375, 0.875, 0.1232], ["Si", 0.625, 0.125, 0.1232], ["Si", 0.875, 0.375, 0.1232], ["Si", 0.625, 0.625, 0.1232], ["Si", 0.875, 0.875, 0.1232], ["Si", 0.0021, 0.9984, 0.0818], ["Si", 0.2524, 0.2468, 0.0803], ["Si", 0.0041, 0.4953, 0.0828], ["Si", 0.2495, 0.7501, 0.0807], ["Si", 0.4967, 0.9992, 0.0822], ["Si", 0.746, 0.2557, 0.083], ["Si", 0.5004, 0.4992, 0.0799], ["Si", 0.7492, 0.749, 0.0821], ["Si", 0.1267, 0.3714, 0.0393], ["Si", 0.3713, 0.1164, 0.0375], ["Si", 0.1215, 0.8742, 0.0377], ["Si", 0.3753, 0.6246, 0.0383], ["Si", 0.6245, 0.3739, 0.0371], ["Si", 0.8733, 0.1281, 0.0454], ["Si", 0.6222, 0.8734, 0.0419], ["Si", 0.8745, 0.6185, 0.0434], ["Si", 0.9767, 0.2616, 0.002], ["Si", 0.2662, 0.9692, 0.9936], ["Si", 0.0122, 0.7216, 0.0015], ["Si", 0.2259, 0.5211, 0.9988], ["Si", 0.5255, 0.2151, 0.9996], ["Si", 0.7364, 0.0185, 0.0058], ["Si", 0.4833, 0.7708, 0.9985], ["Si", 0.7804, 0.4778, 0.9991], ["In", 0.1742, 0.9373, 0.8929], ["Ga", 0.5925, 0.7797, 0.9087], ["O", 0.0996, 0.743, 0.804], ["O", 0.641, 0.2676, 0.6134], ["O", 0.3614, 0.7116, 0.8055], ["O", 0.4909, 0.0822, 0.5592], ["O", 0.7632, 0.7829, 0.9048], ["Ga", 0.2488, 0.3649, 0.6091], ["O", 0.7721, 0.068, 0.6551], ["O", 0.2853, 0.8945, 0.8459], ["Ga", 0.4979, 0.0546, 0.8581], ["Ga", 0.5829, 0.3579, 0.7409], ["Ga", 0.9622, 0.4319, 0.8673], ["O", 0.8546, 0.4291, 0.588], ["Ga", 0.8796, 0.8989, 0.925], ["O", 0.4671, 0.0809, 0.6463], ["Ga", 0.0711, 0.7974, 0.5793], ["Ga", 0.1561, 0.1017, 0.4852], ["Ga", 0.9636, 0.4229, 0.6311], ["O", 0.9141, 0.9022, 0.8126], ["O", 0.9928, 0.468, 0.4535], ["O", 0.7563, 0.5455, 0.9563], ["O", 0.7559, 0.965, 0.5621], ["Ga", 0.8479, 0.6449, 0.9261], ["Ga", 0.8072, 0.3729, 0.4944], ["O", 0.3595, 0.1337, 0.8375], ["O", 0.2963, 0.0254, 0.5024], ["In", 0.4662, 0.7285, 0.727], ["O", 0.2948, 0.79, 0.4548], ["O", 0.5743, 0.2339, 0.7801], ["O", 0.5835, 0.1955, 0.8747], ["O", 0.0066, 0.846, 0.8855], ["O", 0.5642, 0.8675, 0.6086], ["Ga", 0.0887, 0.3837, 0.7755], ["O", 0.9962, 0.6497, 0.5629], ["O", 0.5534, 0.9529, 0.8163], ["Ga", 0.6963, 0.7536, 0.6333], ["O", 0.5665, 0.4434, 0.8995], ["In", 0.6082, 0.62, 0.4992], ["O", 0.7156, 0.6746, 0.5854], ["Ga", 0.9642, 0.7428, 0.8409], ["Ga", 0.5933, 0.9426, 0.5598], ["O", 0.8865, 0.6474, 0.7996], ["In", 0.6717, 0.053, 0.7781], ["O", 0.8131, 0.9546, 0.9709], ["O", 0.1848, 0.2524, 0.4562], ["Ga", 0.9523, 0.7124, 0.6667], ["O", 0.4652, 0.5954, 0.5373], ["O", 0.1492, 0.3371, 0.7249], ["O", 0.2745, 0.4749, 0.9555], ["Ga", 0.9627, 0.9018, 0.7561], ["O", 0.214, 0.7409, 0.5508], ["O", 0.7824, 0.5365, 0.5118], ["Ga", 0.4146, 0.9074, 0.6322], ["Ga", 0.2813, 0.4495, 0.7104], ["O", 0.4753, 0.8447, 0.5298], ["Ga", 0.8299, 0.4922, 0.7022], ["Ga", 0.2344, 0.8448, 0.794], ["O", 0.8798, 0.3692, 0.9883], ["Ga", 0.3892, 0.8946, 0.4843], ["O", 0.6317, 0.1377, 0.422], ["O", 0.7967, 0.3175, 0.4432], ["O", 0.4256, 0.4616, 0.8212], ["O", 0.4145, 0.3904, 0.7401], ["Ga", 0.8334, 0.5832, 0.5631], ["Ga", 0.0165, 0.2304, 0.5627], ["O", 0.956, 0.3944, 0.8124], ["O", 0.0426, 0.0274, 0.4555], ["O", 0.1456, 0.1517, 0.5389], ["O", 0.1776, 0.5331, 0.7735], ["O", 0.031, 0.5558, 0.6554], ["O", 0.2346, 0.5313, 0.6004], ["O", 0.8524, 0.3496, 0.6699], ["O", 0.9632, 0.3081, 0.5149], ["O", 0.5568, 0.5127, 0.4513], ["Ga", 0.0915, 0.3782, 0.4859], ["O", 0.1332, 0.634, 0.4229], ["Ga", 0.4837, 0.3054, 0.9078], ["O", 0.8505, 0.8438, 0.6424], ["O", 0.1208, 0.9626, 0.7596], ["O", 0.1988, 0.2937, 0.8073], ["O", 0.5461, 0.7238, 0.9573], ["O", 0.2098, 0.9986, 0.9491], ["Ga", 0.0319, 0.6392, 0.7627], ["O", 0.8736, 0.8782, 0.4264], ["O", 0.5533, 0.687, 0.8615], ["O", 0.3462, 0.2489, 0.5848], ["Ga", 0.9123, 0.0387, 0.8441], ["O", 0.7159, 0.4596, 0.7441], ["O", 0.6965, 0.2914, 0.5249], ["O", 0.3758, 0.8692, 0.986], ["O", 0.8739, 0.053, 0.8979], ["O", 0.2893, 0.3383, 0.6629], ["O", 0.2834, 0.9778, 0.5971], ["O", 0.0188, 0.1902, 0.9615], ["O", 0.3311, 0.1359, 0.7216], ["Ga", 0.7586, 0.2858, 0.5736], ["O", 0.368, 0.7378, 0.6178], ["O", 0.8538, 0.307, 0.8861], ["Ga", 0.3956, 0.7217, 0.5629], ["Ga", 0.2059, 0.2148, 0.6908], ["Ga", 0.8224, 0.4904, 0.7903], ["Ga", 0.1571, 0.5791, 0.5512], ["Ga", 0.4872, 0.1279, 0.6988], ["O", 0.3442, 0.8829, 0.7536], ["O", 0.0842, 0.1075, 0.8683], ["Ga", 0.7214, 0.9453, 0.6925], ["O", 0.8011, 0.6243, 0.6709], ["O", 0.9469, 0.7529, 0.9573], ["O", 0.6933, 0.7417, 0.459], ["O", 0.2816, 0.6045, 0.6922], ["O", 0.0261, 0.9565, 0.5938], ["Ga", 0.2862, 0.5654, 0.8186], ["O", 0.9289, 0.5939, 0.8798], ["Ga", 0.2145, 0.2171, 0.857], ["O", 0.6353, 0.1171, 0.9883], ["O", 0.9929, 0.7577, 0.7229], ["O", 0.3696, 0.3791, 0.4244], ["O", 0.1243, 0.0766, 0.6759], ["Ga", 0.9724, 0.2, 0.9097], ["Ga", 0.7316, 0.2309, 0.6604], ["Ga", 0.3103, 0.0921, 0.5561], ["O", 0.5017, 0.9629, 0.4524], ["O", 0.7031, 0.4336, 0.8284], ["O", 0.4942, 0.9092, 0.8896], ["O", 0.1182, 0.6225, 0.9886], ["O", 0.29, 0.902, 0.6722], ["O", 0.8189, 0.972, 0.7387], ["O", 0.1901, 0.4499, 0.5213], ["Ga", 0.4544, 0.8161, 0.8385], ["O", 0.9499, 0.4942, 0.7428], ["O", 0.3205, 0.3094, 0.8898], ["Ga", 0.1585, 0.9592, 0.6361], ["O", 0.0824, 0.3204, 0.6064], ["Ga", 0.7225, 0.2719, 0.8517], ["O", 0.1077, 0.7749, 0.6362], ["Ga", 0.8525, 0.9953, 0.606], ["Ga", 0.2365, 0.6529, 0.6422], ["Ga", 0.5591, 0.5167, 0.8515], ["O", 0.7937, 0.1416, 0.8202], ["Ga", 0.2256, 0.4436, 0.905], ["O", 0.4616, 0.253, 0.9581], ["Ga", 0.2485, 0.9776, 0.7208], ["In", 0.3906, 0.2813, 0.7952], ["O", 0.6283, 0.8101, 0.6813], ["O", 0.2024, 0.5564, 0.8658], ["Ga", 0.4966, 0.1853, 0.6032], ["O", 0.5995, 0.2617, 0.6948], ["O", 0.59, 0.0198, 0.7227], ["O", 0.0847, 0.3434, 0.8931], ["O", 0.8809, 0.1722, 0.5893]]}, "definitions": "The barrier for holes is the channel's valence edge less the insulator's, and that for electrons is the insulator's conduction edge less the channel's. By our own rule, the glass's valence edge passes over one filled level for every 20 anions, which in oxides usually puts it 0.2 to 0.7 eV under the highest, and with nitrogen can put it further. Its conduction edge passes over up to as many empty levels that are spread over fewer than ten atoms.", "notes_on_the_results": {"why_null": "Most of this design's stacks have no gap, so charge can cross their interfaces and pin the line-up. The mean barriers are left null, as are those of each stack with no gap."}, "run_times": ["r²SCAN and HSE06 on the channel's crystal in our DFT code (8 atoms): 26 s on 16 vCPUs (Intel Xeon).", "melt, quench and vibrations of the glass with PET-MAD, 6 runs (125 atoms): 2,489 to 2,679 s each on 4 vCPUs (AMD EPYC).", "r²SCAN relaxation of the glass in our DFT code, 6 runs (125 atoms): 216 to 1,384 s each on 16 vCPUs (AMD EPYC, Intel Xeon).", "levels of the glass in our DFT code, once with HSE06 and twice with dielectric-dependent PBE0, 6 runs (125 atoms): 397 to 1,315 s each on 16 vCPUs (AMD EPYC, Intel Xeon).", "melt and quench of the insulator on the channel with PET-MAD, 10 runs (239 atoms): 764 to 2,021 s each on 16 vCPUs (AMD EPYC, Intel Xeon).", "r²SCAN relaxation of the stack in our DFT code, 10 runs (239 atoms): 159 to 320 s each on 16 vCPUs (AMD EPYC, Intel Xeon)."]}